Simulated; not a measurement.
{"title": "Diffusion of Ti through Ta, by vacancies", "series": ["Guests in Ta, on the host's site", "Ti in elemental metals, on the host's site"], "method": "Plane-wave PAW DFT in our DFT code, in a neutral periodic cell of the ideal crystal, of fixed size, at 0 K, with no zero-point energy or spin–orbit coupling. The learned potential PET-OMat-S 1.0 proposed starting structures, and gives none of the values. r²SCAN relaxed them with quicker settings: a 2×2×2 k-mesh, a smearing of 0.2 eV, coarser grids, larger cores for a host's late metals, and plane waves that fade out around 390 eV. r²SCAN's energies are single points at those structures, on a 5×5×5 mesh (interpolated from a coarser one) with that cutoff at 390 eV and a search for lower electronic and magnetic states, and are extrapolated from a smearing of 0.1 eV to none. PBEsol, RPBE and optB86b-vdW gave single points on the coarse mesh, with spin only where r²SCAN has moments and with those structures stretched to each one's own lattice, and take r²SCAN's correction for the mesh. Tantalum has 13 valence electrons.", "search": "The potential found 3 forms and tried 20 paths between them. r²SCAN then made 4 relaxations, screened the saddles that could matter by single points, and made 3 climbing-image elastic bands, from bent starts. No saddle's vibrations were calculated. The search allows one vacancy, within 5.2 Å of the guest, and at most one host atom on a wrong site, so it leaves out clusters of vacancies. This is diffusion through the perfect lattice, while in a real film grain boundaries are often much faster.", "definitions": "The migration barrier is the highest saddle of the lowest path found on which the guest can travel without end, over the defect's lowest form. The pair has to travel as a whole, so the vacancy must also get round the guest, or leave it and come back. A binding energy is positive where the two attract. The activation energies are the highest saddle over the lone guest on its site, with and without the cost of making the vacancy, and hold at low temperature while few guests are paired. But where a vacancy costs less than the binding energy, most guests on these sites are paired in equilibrium, so the one with equilibrium vacancies counts from the pair, and equals the migration barrier. Clusters aren't allowed for. A guest that prefers another sort of site has to pay that difference too. A removed host atom joins the host. A relaxation volume is by how much the defect would swell a free crystal, and directions are on the conventional cell's three axes.", "known_errors": "Against measurements, the main method's activation energies were 7% off on average (0.23 eV, and at worst 32% too low, for Pt in Pt) for self-diffusion in 9 metals, and 6% off on average (0.22 eV, and at worst 17% too high, for Al in Zr) for 14 solutes in Ni, W, Ti and Zr. Differences between guests in one host were off by 0.28 eV, which is 74% of their mean size, and 10 of the 11 over 0.3 eV had the right sign. That misses our mark for the differences. The barrier wasn't checked apart from the other terms. In tests, a final mesh 1.6 times as dense moved 9 barriers by 0.01 eV on average (0.4% of their size, and 0.03 eV at most), and 21 vacancies' formation energies by 0.03 eV on average (1.4% of their size, and 0.13 eV at most). Cells of twice the size moved 14 barriers by 0.09 eV on average (3.0% of their size, and 0.39 eV at most), and 12 vacancies' formation energies by 0.07 eV on average (2.3% of their size, and 0.29 eV at most). VASP in our DFT code's place moved 7 barriers by 0.01 eV on average (0.3% of their size, and 0.02 eV at most), and 4 vacancies' formation energies by 0.01 eV on average (0.3% of their size, and 0.02 eV at most). The search can miss a lower path or form. Of 53 routes that a test searched again, twice as hard and with other potentials, 4 ended with a saddle or a resting form over 0.1 eV lower, and 2 with one that much higher, by up to 23% of the barrier. Binding energies are less sure in proportion. The denser mesh moved 7 of them by 0.03 eV on average (9% of their size, and 0.06 eV at most), and the larger cells moved 10 by 0.04 eV (10%, and 0.14 eV at most).", "host": {"name": "Ta", "structure": "body-centred cubic", "space_group": "Im-3m (229)", "r²SCAN lattice constants, Å": [3.305, 3.305, 3.305], "r²SCAN bulk modulus, GPa": 201, "supercell": "108 sites, at least 14.02 Å from their images"}, "values": {"migration barrier, eV": {"r²SCAN": 0.8, "PBEsol": 0.82, "RPBE": 0.73, "optB86b-vdW": 0.8}, "vacancy's formation energy, eV": {"r²SCAN": 3.17, "PBEsol": 3.27, "RPBE": 2.95, "optB86b-vdW": 3.19}, "activation energy with equilibrium vacancies, eV": {"r²SCAN": 3.78, "PBEsol": 3.93, "RPBE": 3.51, "optB86b-vdW": 3.84}, "binding energy of the lowest pair, eV": {"r²SCAN": 0.18, "PBEsol": 0.16, "RPBE": 0.17, "optB86b-vdW": 0.15}, "activation energy at a fixed concentration of vacancies, eV": {"r²SCAN": 0.62, "PBEsol": 0.66, "RPBE": 0.56, "optB86b-vdW": 0.65}, "r²SCAN binding energy of a pair 4.67 Å apart, partly with the quicker settings, eV": 0.05, "the path's highest hop that moves the guest": {"in which": "the guest moves 2.28 Å", "its top over the lowest pair, eV": {"r²SCAN": 0.57, "PBEsol": 0.53, "RPBE": 0.48, "optB86b-vdW": 0.53}}, "directions": "That barrier is for travel in all three dimensions.", "agreement": "r²SCAN, PBEsol, RPBE and optB86b-vdW put the migration barrier from 0.73 to 0.82 eV, a spread of 11% of r²SCAN's value."}, "rates": {"about": "Each is log₁₀ of a rate in s⁻¹, as ν exp(−E/kT) with that functional's energy. ν is 1.8 THz, the frequency in a sine-shaped well of the limiting hop's r²SCAN height, length and mass. That leaves out the entropy and the number of equivalent hops, which can add two or more decades, and an error of 0.1 eV is 0.75 decades at 400 °C.", "one pair's passages over the highest saddle": {"100 °C": {"r²SCAN": 1.5, "PBEsol": 1.2, "RPBE": 2.4, "optB86b-vdW": 1.4}, "400 °C": {"r²SCAN": 6.3, "PBEsol": 6.1, "RPBE": 6.8, "optB86b-vdW": 6.2}, "800 °C": {"r²SCAN": 8.5, "PBEsol": 8.4, "RPBE": 8.8, "optB86b-vdW": 8.5}}, "one guest atom's, with equilibrium vacancies": {"100 °C": {"r²SCAN": -38.8, "PBEsol": -40.8, "RPBE": -35.1, "optB86b-vdW": -39.6}, "400 °C": {"r²SCAN": -16.1, "PBEsol": -17.2, "RPBE": -14.0, "optB86b-vdW": -16.5}, "800 °C": {"r²SCAN": -5.5, "PBEsol": -6.2, "RPBE": -4.2, "optB86b-vdW": -5.8}}}, "the lowest form, in r²SCAN": {"form": "The guest is on a site of Ta, 0.29 Å from its centre. Empty site: Ta (2.6 Å from the guest).", "guest's nearest atoms' distances, Å": {"Ta": [2.84, 2.85, 2.85, 2.92, 2.92, 2.93, 3.06, 3.06, 3.06, 3.11, 3.48, 3.49, 3.49]}, "guest's Bader charge, e": 1.03, "guest's Bader volume, Å³": 12.3, "guest's moment, μB": 0.0, "relaxation volume, Å³": -8.3, "atoms around the guest (x y z from it, Å)": "Ta -1.92 1.48 -1.48; Ta 1.48 1.48 1.92; Ta 1.48 -1.92 -1.48; Ta -1.78 1.49 1.78; Ta -1.78 -1.78 -1.49; Ta 1.49 -1.78 1.78; Ta -0.08 -0.08 -3.05; Ta -0.08 3.05 0.08; Ta 3.05 -0.08 0.08; Ta -1.79 -1.79 1.79; Ta -3.47 -0.18 0.18; Ta -0.18 -0.18 3.48; Ta -0.18 -3.48 0.18"}, "the highest saddle, in r²SCAN": {"on a hop in which": "an atom of Ta moves 2.53 Å", "that atom's nearest atoms' distances, Å": {"Ta": [2.78, 2.78, 2.79, 2.79, 2.8, 2.82, 3.39, 3.41, 3.45, 3.46, 3.47], "Ti": [3.29]}, "guest's nearest atoms' distances, Å": {"Ta": [2.83, 2.83, 2.84, 2.94, 2.96, 2.96, 3.06, 3.1, 3.12, 3.13, 3.29, 3.51, 3.51, 3.52]}, "guest's Bader charge, e": 1.06, "guest's Bader volume, Å³": 12.0, "guest's moment, μB": 0.0, "relaxation volume, Å³": -8.0, "atoms around the guest (x y z from it, Å)": "Ta 1.48 -1.48 1.91; Ta -1.93 -1.47 -1.46; Ta 1.47 1.94 -1.46; Ta -1.81 1.80 -1.45; Ta -1.82 -1.44 1.84; Ta 1.44 1.82 1.84; Ta -0.13 0.12 -3.05; Ta 3.09 0.25 0.17; Ta -0.25 -3.10 0.18; Ta -1.82 1.81 1.80; Ta 2.27 -2.28 -0.67"}, "path": {"about": "Energies here are r²SCAN's with the quicker settings, over form A, which is the lowest with the final ones. These hops can be repeated without end, and each round advances the guest by 0.95 Å along [1 -1 -1] on average.", "forms": {"A": {"energy, eV": 0.0, "form": "The guest is on a site of Ta, 0.29 Å from its centre. Empty site: Ta (2.6 Å from the guest)."}, "B": {"energy, eV": 0.13, "form": "The guest is on a site of Ta, 0.05 Å from its centre. Empty site: Ta (4.6 Å from the guest)."}}, "hops": [{"from": "A", "to": "B", "in which": "an atom of Ta moves 2.53 Å", "top, eV": 0.81}, {"from": "B", "to": "A", "in which": "an atom of Ta moves 2.53 Å", "top, eV": 0.81}, {"from": "A", "to": "A", "in which": "the guest moves 2.28 Å", "top, eV": 0.58}]}, "run_times": ["r²SCAN relaxation of the perfect supercell, in our DFT code (108 atoms): 93 s on 16 vCPUs (AMD EPYC).", "r²SCAN single points at the full cutoff, on the fine mesh with a search for lower electronic states, and on the coarse mesh, in our DFT code, 8 runs (107 to 108 atoms): 811 to 2,061 s each on 16 vCPUs (AMD EPYC, Intel Xeon).", "single points in PBEsol, RPBE, optB86b-vdW, in our DFT code, 4 runs (107 to 108 atoms): 147 to 1,034 s each on 8 vCPUs (AMD EPYC).", "relaxations of a reference crystal or molecule in each functional, in our DFT code, 4 runs (1 to 2 atoms): 5 to 12 s each on 8 vCPUs (AMD EPYC).", "a search for forms and paths with the learned potential PET-OMat-S 1.0, which only proposes structures (107 atoms): 222 s on 8 vCPUs (AMD EPYC).", "a stretch of the search for the lowest path, which is many r²SCAN relaxations and elastic bands, in our DFT code (107 atoms): 2,060 s on 16 vCPUs (AMD EPYC).", "a search for single sites' forms with the learned potential PET-OMat-S 1.0, which only proposes structures, 2 runs (107 to 108 atoms): 61 to 107 s each on 4 vCPUs (AMD EPYC).", "r²SCAN relaxations of one site, in our DFT code, 2 runs (107 to 108 atoms): 90 to 376 s each on 8 vCPUs (AMD EPYC)."]}